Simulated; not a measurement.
{"material": "LaScO₃/LaLu₀.₇₅Y₀.₂₅O₃ on Ba₀.₅Pb₀.₅HfO₃(001)", "family": "junctions of perovskite oxides", "design": {"substrate": "Ba0.5Pb0.5HfO3", "face": "001", "first": "LaScO3", "second": "LaLu0.75Y0.25O3"}, "junction": "LaScO₃/LaLu₀.₇₅Y₀.₂₅O₃ on Ba₀.₅Pb₀.₅HfO₃(001)", "structure": "perovskite", "substrate": "Ba₀.₅Pb₀.₅HfO₃", "face": "(001)", "method": {"program": "dft", "version": "0.2.0 for most permittivities and relaxations of superlattices for the spin–orbit shift of a valence edge with Lu 4f", "settings": "PAW at 520 eV. Each layer is relaxed in r²SCAN as a strained bulk crystal. Its band edges are those of a dielectric-dependent hybrid, which is PBE0 with its share of exact exchange set once to the inverse of the layer's electronic permittivity in r²SCAN. r²SCAN adds the shifts from a finer k-mesh and from spin–orbit coupling. The potentials at the atoms of an r²SCAN superlattice line up the two layers, whose middles are held while the interfaces relax, and the barriers are the mean of its two interfaces'. Its mesh is 2×2×2 wherever r²SCAN's shifts on that are within 0.02 eV of those on the hybrids' usual mesh."}, "check_against_measurements": {"summary": "The barrier for holes was compared with five measured junctions (Schafranek et al., 2011; Treske et al., 2015; Baniecki et al., 2017; Kim et al., 2019; Hoffmann et al., 2026), which are too few for a verdict. Two of the five are photoemission values that their authors think 0.3 and 0.4 eV too small, and two more junctions were left out since laboratories disagree. Its mean error was 0.58 eV in a value, more than the measured values' mean size of 0.34 eV, and 0.43 eV in a change between two junctions, which beats predicting no change (0.73 eV) only through one of the five. Two barriers calculated as 1.1 eV were measured as 0.16 and 0.30 eV, and one calculated as −0.54 eV as 0.15 eV. HSE06, which hadn't been chosen beforehand, did better on the same five, with 0.37 eV in a value and 0.16 eV in a change. The barrier for electrons did worse than predicting no change, with a mean error of 1.2 eV on six junctions, whose values were derived from valence offsets and gaps, or from tunnelling fits that their authors call underestimates (Kim et al., 2017 and 2019; Cho et al., 2021). Alloys and the gaps are unchecked.", "properties": {"barrier for holes": {"bar": "missed, with too few cases, an error in a change of 0.43 eV, against a bar of 0.35 and 0.73 for predicting no change, and an error in a value of 0.58 eV, against a bar of 0.17", "least_change_taken_as_resolved": "0.75 eV"}}, "failed": {"barrier for electrons": "an error in a change of 0.83 eV, against a bar of 0.13 and 0.27 for predicting no change"}}, "warnings": "An alloy is one small ordered cell, the interfaces are undoped, and the atoms don't vibrate. Whether a layer could be grown, or would relax its strain, separate or take another structure, is untested. Each bulk layer keeps a centre of inversion, so a ferroelectric is calculated unpolarised. The superlattice's free planes can polarise. In five junctions with a titanate, barring their moves in the plane changed the r²SCAN line-up by up to 0.05 eV. Relaxed in the DFT code's r²SCAN, eleven alloys' lattice constants lay from 0.1% below to 0.8% above the interpolated ones, so an alloy's strains can be out by that much. Two B cations in equal amounts are in rock-salt order, whose gap may be far from a random alloy's. The layers share an AO plane at one interface and a BO₂ plane at the other, and the barriers are the mean of the two. Those planes leave no charge even where the cations' valences differ, so any electron gas is left out.", "definitions": "The barrier for electrons is the second layer's conduction edge less the first's, and that for holes is the first's valence edge less the second's. Of the four methods, the last is the result. The substrate only sets the lattice in the plane. Strain is positive under tension, against a lattice that in an alloy is interpolated linearly between calculated ones.", "barriers_from_the_first_layer_into_the_second_eV": {"r²SCAN": {"electrons": 0.739, "holes": -0.409}, "HSE06": {"electrons": 0.763, "holes": -0.084}, "dielectric-dependent hybrid": {"electrons": 0.826, "holes": -0.017}, "that hybrid with spin–orbit coupling": {"electrons": 0.825, "holes": -0.043}}, "calculated_alignment": "between straddling and staggered, as one barrier is under 0.1 eV", "layers": [{"material": "LaScO₃", "is_an_ordered_model_of_an_alloy": false, "strains_along_the_cell_vectors_in_the_plane_percent": [2.23, 2.23], "principal_strains_in_the_plane_percent": [2.23, 2.23], "strain_along_the_growth_percent": -1.78, "mean_bonds_A": {"Sc–O": 2.127}, "mean_B_O_B_angles_degrees": {"in the plane": 149.8, "across the plane": 144.9}, "electronic_permittivity_r2scan": 4.63, "share_of_exact_exchange": 0.216, "orbitals_of_the_edges_r2scan": {"valence": {"O 2p": 0.976, "La 5p": 0.006, "La 5d": 0.009}, "conduction": {"O 2p": 0.02, "Sc 3d": 0.629, "La 5d": 0.094, "La 4f": 0.256}}, "gap_eV": {"r²SCAN": 4.289, "HSE06": 5.619, "dielectric-dependent hybrid": 6.017, "that hybrid with spin–orbit coupling": 6.013}, "structure_before_relaxing_A": {"symbols": ["O", "O", "O", "O", "O", "O", "O", "O", "O", "O", "O", "O", "Sc", "Sc", "Sc", "Sc", "La", "La", "La", "La"], "cell": [[5.861, 0.0, 0.0], [0.0, 5.861, 0.0], [0.0, 0.0, 8.000301]], "positions": [[1.318725, 1.611775, -0.200024], [4.249225, 1.318725, 0.200024], [1.611775, 4.542275, -0.200024], [4.542275, 4.249225, 0.200024], [0.293025, 0.0, 2.000075], [2.637475, 2.9305, 2.000075], [1.318725, 1.611775, 4.200175], [4.249225, 1.318725, 3.800126], [1.611775, 4.542275, 4.200175], [4.542275, 4.249225, 3.800126], [-0.293025, 0.0, 6.000225], [3.223525, 2.9305, 6.000225], [0.0, 0.0, 0.0], [2.9305, 2.9305, 0.0], [0.0, 0.0, 4.00015], [2.9305, 2.9305, 4.00015], [2.9305, 0.0, 2.000075], [0.0, 2.9305, 2.000075], [2.9305, 0.0, 6.000225], [0.0, 2.9305, 6.000225]]}, "structure_after_relaxing_A": {"symbols": ["O", "O", "O", "O", "O", "O", "O", "O", "O", "O", "O", "O", "Sc", "Sc", "Sc", "Sc", "La", "La", "La", "La"], "cell": [[5.861, 0.0, 0.0], [0.0, 5.861, 0.0], [0.0, 0.0, 7.962329]], "positions": [[1.205024, 1.738184, 7.54866], [4.135524, 1.192316, 0.413669], [1.725476, 4.668684, 7.54866], [4.655976, 4.122816, 0.413669], [0.595166, 0.207508, 1.990582], [2.335334, 3.138008, 1.990582], [1.205024, 1.738184, 4.394833], [4.135524, 1.192316, 3.567495], [1.725476, 4.668684, 4.394833], [4.655976, 4.122816, 3.567495], [5.265834, -0.207508, 5.971747], [3.525666, 2.722992, 5.971747], [0.0, -0.0, 0.0], [2.9305, 2.9305, 0.0], [0.0, -0.0, 3.981164], [2.9305, 2.9305, 3.981164], [2.97478, -0.250791, 1.990582], [-0.04428, 2.679709, 1.990582], [2.88622, 0.250791, 5.971747], [0.04428, 3.181291, 5.971747]]}}, {"material": "LaLu₀.₇₅Y₀.₂₅O₃", "is_an_ordered_model_of_an_alloy": true, "strains_along_the_cell_vectors_in_the_plane_percent": [-1.26, -1.26], "principal_strains_in_the_plane_percent": [-1.26, -1.26], "strain_along_the_growth_percent": 1.35, "mean_bonds_A": {"Lu–O": 2.206, "Y–O": 2.241}, "warning": "The check against measurements took every spin–orbit shift from r²SCAN, so it doesn't test this layer's valence edge's, which is the hybrid's own.", "spin_orbit_shift_of_the_valence_edge": {"method": "the dielectric-dependent hybrid, in the DFT code's", "k_mesh": [2, 2, 2], "eV": 0.038}, "mean_B_O_B_angles_degrees": {"in the plane": 141.8, "across the plane": 140.7}, "electronic_permittivity_r2scan": 4.34, "share_of_exact_exchange": 0.23, "orbitals_of_the_edges_r2scan": {"valence": {"O 2p": 0.678, "Lu 5p": 0.008, "Lu 4f": 0.287, "La 5d": 0.016, "La 4f": 0.007}, "conduction": {"O 2p": 0.02, "Lu 5d": 0.212, "Y 4d": 0.116, "La 5d": 0.126, "La 4f": 0.526}}, "gap_eV": {"r²SCAN": 4.619, "HSE06": 6.299, "dielectric-dependent hybrid": 6.825, "that hybrid with spin–orbit coupling": 6.795}, "structure_before_relaxing_A": {"symbols": ["O", "O", "O", "O", "O", "O", "O", "O", "O", "O", "O", "O", "Lu", "Lu", "Lu", "Y", "La", "La", "La", "La"], "cell": [[5.861, 0.0, 0.0], [0.0, 5.861, 0.0], [0.0, 0.0, 8.459292]], "positions": [[1.318725, 1.611775, -0.211477], [4.249225, 1.318725, 0.211477], [1.611775, 4.542275, -0.211477], [4.542275, 4.249225, 0.211477], [0.293058, 0.0, 2.114823], [2.637442, 2.9305, 2.114823], [1.318725, 1.611775, 4.441122], [4.249225, 1.318725, 4.018169], [1.611775, 4.542275, 4.441122], [4.542275, 4.249225, 4.018169], [-0.293058, 0.0, 6.344469], [3.223558, 2.9305, 6.344469], [0.0, 0.0, 0.0], [2.9305, 2.9305, 0.0], [0.0, 0.0, 4.229646], [2.9305, 2.9305, 4.229646], [2.9305, 0.0, 2.114823], [0.0, 2.9305, 2.114823], [2.9305, 0.0, 6.344469], [0.0, 2.9305, 6.344469]]}, "structure_after_relaxing_A": {"symbols": ["O", "O", "O", "O", "O", "O", "O", "O", "O", "O", "O", "O", "Lu", "Lu", "Lu", "Y", "La", "La", "La", "La"], "cell": [[5.861, 0.0, 0.0], [0.0, 5.861, 0.0], [-0.01597, -0.014901, 8.508282]], "positions": [[1.145512, 1.756598, 7.963826], [4.090885, 1.156043, 0.546868], [1.754144, 4.690056, 7.961414], [4.699517, 4.089501, 0.544456], [0.699613, 0.276614, 2.124986], [2.220171, 3.212477, 2.099851], [1.121176, 1.765044, 4.836616], [4.091828, 1.129644, 3.666265], [1.753202, 4.716456, 4.842017], [4.723854, 4.081055, 3.671665], [5.145417, -0.291515, 6.383296], [3.624859, 2.633622, 6.408431], [0.0, 0.0, -0.0], [2.9305, 2.9305, 0.0], [-0.007985, -0.00745, 4.254141], [2.922515, 2.92305, 4.254141], [3.015461, -0.26369, 2.102383], [-0.088068, 2.661524, 2.107068], [2.829568, 0.248789, 6.405899], [0.072098, 3.184576, 6.401214]]}}], "superlattice": {"thicknesses_A": {"LaLu₀.₇₅Y₀.₂₅O₃": 23.4, "LaScO₃": 25.9}, "atoms_held": [1, 3, 6, 8, 11, 14, 17, 20, 23, 26, 29, 31, 34, 36, 39, 42, 45, 48, 51, 53, 56, 59, 63, 66, 70, 73, 76, 79, 82, 85, 89, 92, 95, 98, 102, 105, 108, 111, 115, 118], "structure_before_relaxing_A": {"symbols": ["O", "O", "O", "O", "O", "O", "O", "O", "O", "O", "O", "O", "O", "O", "O", "O", "O", "O", "O", "O", "O", "O", "O", "O", "O", "O", "O", "O", "O", "O", "O", "O", "O", "Lu", "Lu", "Lu", "Lu", "Lu", "Lu", "Lu", "Lu", "Y", "Y", "Y", "La", "La", "La", "La", "La", "La", "La", "La", "La", "La", "La", "O", "O", "O", "O", "O", "O", "O", "O", "O", "O", "O", "O", "O", "O", "O", "O", "O", "O", "O", "O", "O", "O", "O", "O", "O", "O", "O", "O", "O", "O", "O", "O", "O", "O", "O", "O", "O", "O", "O", "Sc", "Sc", "Sc", "Sc", "Sc", "Sc", "Sc", "Sc", "Sc", "Sc", "Sc", "Sc", "Sc", "La", "La", "La", "La", "La", "La", "La", "La", "La", "La", "La", "La", "La"], "cell": [[5.861, 0.0, 0.0], [0.0, 5.861, 0.0], [-0.043918, -0.040978, 49.275345]], "positions": [[1.117565, 1.730521, 48.730889], [1.145512, 1.756598, 7.963826], [1.129542, 1.741697, 16.472108], [4.074915, 1.141142, 9.05515], [4.058945, 1.126241, 17.563432], [1.726197, 4.663979, 48.728477], [1.754144, 4.690056, 7.961414], [1.738174, 4.675155, 16.469696], [4.683547, 4.0746, 9.052738], [4.667577, 4.059699, 17.56102], [0.699613, 0.276614, 2.124986], [0.683643, 0.261713, 10.633268], [0.667673, 0.246812, 19.14155], [2.220171, 3.212477, 2.099851], [2.204201, 3.197576, 10.608133], [2.188231, 3.182675, 19.116415], [1.121176, 1.765044, 4.836616], [1.105206, 1.750143, 13.344898], [1.089236, 1.735242, 21.85318], [4.091828, 1.129644, 3.666265], [4.075858, 1.114743, 12.174547], [4.059888, 1.099842, 20.682829], [1.753202, 4.716456, 4.842017], [1.737232, 4.701555, 13.350299], [1.721262, 4.686654, 21.858581], [4.723854, 4.081055, 3.671665], [4.707884, 4.066154, 12.179947], [4.691914, 4.051253, 20.688229], [5.145417, 5.569485, 6.383296], [5.129447, 5.554584, 14.891578], [3.624859, 2.633622, 6.408431], [3.608889, 2.618721, 14.916713], [3.592919, 2.60382, 23.424995], [0.0, -0.0, 0.0], [5.84503, 5.846099, 8.508282], [5.82906, 5.831198, 17.016564], [2.91453, 2.915599, 8.508282], [2.89856, 2.900698, 17.016564], [5.853015, 5.85355, 4.254141], [5.837045, 5.838649, 12.762423], [5.821075, 5.823748, 21.270705], [2.922515, 2.92305, 4.254141], [2.906545, 2.908149, 12.762423], [2.890575, 2.893248, 21.270705], [3.015461, 5.59731, 2.102383], [2.999491, 5.582409, 10.610665], [2.983521, 5.567508, 19.118947], [5.772932, 2.661524, 2.107068], [5.756962, 2.646623, 10.61535], [5.740992, 2.631722, 19.123632], [2.829568, 0.248789, 6.405899], [2.813598, 0.233888, 14.914181], [0.072098, 3.184576, 6.401214], [0.056128, 3.169675, 14.909496], [0.040158, 3.154774, 23.417778], [1.161106, 1.697206, 24.974689], [1.161106, 1.697206, 32.937018], [1.161106, 1.697206, 40.899347], [4.091606, 1.151338, 25.802027], [4.091606, 1.151338, 33.764356], [4.091606, 1.151338, 41.726685], [4.135524, 1.192316, 0.413669], [1.681558, 4.627706, 24.974689], [1.681558, 4.627706, 32.937018], [1.681558, 4.627706, 40.899347], [4.612058, 4.081838, 25.802027], [4.612058, 4.081838, 33.764356], [4.612058, 4.081838, 41.726685], [4.655976, 4.122816, 0.413669], [0.551248, 0.16653, 27.37894], [0.551248, 0.16653, 35.341269], [0.551248, 0.16653, 43.303598], [2.291416, 3.09703, 27.37894], [2.291416, 3.09703, 35.341269], [2.291416, 3.09703, 43.303598], [1.161106, 1.697206, 29.783191], [1.161106, 1.697206, 37.74552], [1.161106, 1.697206, 45.707849], [4.091606, 1.151338, 28.955853], [4.091606, 1.151338, 36.918182], [4.091606, 1.151338, 44.880511], [1.681559, 4.627706, 29.783191], [1.681558, 4.627706, 37.74552], [1.681558, 4.627706, 45.707849], [4.612058, 4.081838, 28.955853], [4.612058, 4.081838, 36.918182], [4.612058, 4.081838, 44.880511], [5.221916, 5.612514, 23.397776], [5.221916, 5.612514, 31.360105], [5.221916, 5.612514, 39.322434], [5.221916, 5.612514, 47.284763], [3.481748, 2.682014, 31.360105], [3.481748, 2.682014, 39.322434], [3.481748, 2.682014, 47.284763], [5.817083, 5.820022, 25.388358], [5.817082, 5.820022, 33.350687], [5.817083, 5.820022, 41.313016], [2.886582, 2.889522, 25.388358], [2.886582, 2.889522, 33.350687], [2.886582, 2.889522, 41.313016], [2.9305, 2.9305, 0.0], [5.817083, 5.820022, 29.369522], [5.817082, 5.820022, 37.331851], [5.817082, 5.820022, 45.29418], [2.886582, 2.889522, 29.369522], [2.886582, 2.889522, 37.331851], [2.886582, 2.889522, 45.29418], [2.930862, 5.569231, 27.37894], [2.930862, 5.569231, 35.341269], [2.930862, 5.569231, 43.303598], [5.772802, 2.638731, 27.37894], [5.772802, 2.638731, 35.341269], [5.772802, 2.638731, 43.303598], [2.842302, 0.209813, 23.397776], [2.842302, 0.209813, 31.360105], [2.842302, 0.209813, 39.322434], [2.842302, 0.209813, 47.284763], [0.000362, 3.140313, 31.360105], [0.000362, 3.140313, 39.322434], [0.000362, 3.140313, 47.284763]]}, "structure_after_relaxing_A": {"symbols": ["O", "O", "O", "O", "O", "O", "O", "O", "O", "O", "O", "O", "O", "O", "O", "O", "O", "O", "O", "O", "O", "O", "O", "O", "O", "O", "O", "O", "O", "O", "O", "O", "O", "Lu", "Lu", "Lu", "Lu", "Lu", "Lu", "Lu", "Lu", "Y", "Y", "Y", "La", "La", "La", "La", "La", "La", "La", "La", "La", "La", "La", "O", "O", "O", "O", "O", "O", "O", "O", "O", "O", "O", "O", "O", "O", "O", "O", "O", "O", "O", "O", "O", "O", "O", "O", "O", "O", "O", "O", "O", "O", "O", "O", "O", "O", "O", "O", "O", "O", "O", "Sc", "Sc", "Sc", "Sc", "Sc", "Sc", "Sc", "Sc", "Sc", "Sc", "Sc", "Sc", "Sc", "La", "La", "La", "La", "La", "La", "La", "La", "La", "La", "La", "La", "La"], "cell": [[5.861, 0.0, 0.0], [0.0, 5.861, 0.0], [-0.043918, -0.040978, 49.275345]], "positions": [[1.164865, 1.763387, 48.855162], [1.145512, 1.756598, 7.963826], [1.133433, 1.741161, 16.466298], [4.074915, 1.141142, 9.05515], [4.064324, 1.135222, 17.568425], [1.75662, 4.643762, 48.856966], [1.754144, 4.690056, 7.961414], [1.734401, 4.674482, 16.464078], [4.683547, 4.0746, 9.052738], [4.662205, 4.068992, 17.56691], [0.691571, 0.274504, 2.16156], [0.683643, 0.261713, 10.633268], [0.675028, 0.254559, 19.135012], [2.244657, 3.199178, 2.074367], [2.204201, 3.197576, 10.608133], [2.183108, 3.190189, 19.110179], [1.122616, 1.767693, 4.840933], [1.105206, 1.750143, 13.344898], [1.072827, 1.760593, 21.844429], [4.089624, 1.133782, 3.649689], [4.075858, 1.114743, 12.174547], [4.063213, 1.106339, 20.687404], [1.746118, 4.71327, 4.839335], [1.737232, 4.701555, 13.350299], [1.746527, 4.714534, 21.846949], [4.720808, 4.087703, 3.654061], [4.707884, 4.066154, 12.179947], [4.697247, 4.055053, 20.700017], [5.138415, 5.570101, 6.387154], [5.129447, 5.554584, 14.891578], [3.625803, 2.633382, 6.403384], [3.608889, 2.618721, 14.916713], [3.54476, 2.639467, 23.410768], [0.023514, 0.007329, 0.073794], [5.84503, 5.846099, 8.508282], [5.83058, 5.834914, 17.015152], [2.91453, 2.915599, 8.508282], [2.897294, 2.904617, 17.014799], [5.841945, 5.859874, 4.265096], [5.837045, 5.838649, 12.762423], [5.83752, 5.83104, 21.258985], [2.924062, 2.924206, 4.244957], [2.906545, 2.908149, 12.762423], [2.877157, 2.899757, 21.257429], [3.008207, 5.601684, 2.076366], [2.999491, 5.582409, 10.610665], [2.98967, 5.573506, 19.122462], [5.773252, 2.679798, 2.088974], [5.756962, 2.646623, 10.61535], [5.734883, 2.636942, 19.12717], [2.822578, 0.249778, 6.403298], [2.813598, 0.233888, 14.914181], [0.073907, 3.184583, 6.402026], [0.056128, 3.169675, 14.909496], [0.022057, 3.147881, 23.430702], [1.174133, 1.676362, 24.983567], [1.161106, 1.697206, 32.937018], [1.161883, 1.698198, 40.899397], [4.099419, 1.148279, 25.831854], [4.091606, 1.151338, 33.764356], [4.092558, 1.150596, 41.725171], [4.082008, 1.217529, 0.513339], [1.667216, 4.606488, 24.984209], [1.681558, 4.627706, 32.937018], [1.682991, 4.627556, 40.900374], [4.603482, 4.08259, 25.82548], [4.612058, 4.081838, 33.764356], [4.614408, 4.081395, 41.723967], [4.640119, 4.092945, 0.520844], [0.544528, 0.157268, 27.380609], [0.551248, 0.16653, 35.341269], [0.554509, 0.168428, 43.300783], [2.296389, 3.086808, 27.384038], [2.291416, 3.09703, 35.341269], [2.296847, 3.09811, 43.307619], [1.156868, 1.694981, 29.78111], [1.161106, 1.697206, 37.74552], [1.1686, 1.698467, 45.709362], [4.086118, 1.139437, 28.969483], [4.091606, 1.151338, 36.918182], [4.100069, 1.160746, 44.877604], [1.685375, 4.626092, 29.780799], [1.681558, 4.627706, 37.74552], [1.685199, 4.630824, 45.705312], [4.616988, 4.069663, 28.968465], [4.612058, 4.081838, 36.918182], [4.614063, 4.08501, 44.870113], [5.165832, 5.576435, 23.383919], [5.22315, 5.608738, 31.362813], [5.221916, 5.612514, 39.322434], [5.202944, 5.600013, 47.266745], [3.480267, 2.678512, 31.36336], [3.481748, 2.682014, 39.322434], [3.500116, 2.678246, 47.309073], [5.794451, 5.8138, 25.387112], [5.817082, 5.820022, 33.350687], [5.81792, 5.820328, 41.311896], [2.904612, 2.881828, 25.394119], [2.886582, 2.889522, 33.350687], [2.88828, 2.889768, 41.31449], [2.910738, 2.942834, 0.059989], [5.814787, 5.812947, 29.372341], [5.817082, 5.820022, 37.331851], [5.818068, 5.82056, 45.289473], [2.88769, 2.882685, 29.373758], [2.886582, 2.889522, 37.331851], [2.897507, 2.896577, 45.303416], [2.921396, 5.561515, 27.39401], [2.930862, 5.569231, 35.341269], [2.93283, 5.569386, 43.303059], [5.778808, 2.629727, 27.391715], [5.772802, 2.638731, 35.341269], [5.777656, 2.639238, 43.299825], [2.817158, 0.212235, 23.437512], [2.84396, 0.207665, 31.362645], [2.842302, 0.209813, 39.322434], [2.848447, 0.228232, 47.276136], [-0.001563, 3.138063, 31.362372], [0.000362, 3.140313, 39.322434], [0.008067, 3.140848, 47.270324]]}}, "run_times": ["r²SCAN relaxation of a strained layer in the DFT code, 4 runs (20 atoms): 28 to 178 s each on 16 vCPUs (AMD EPYC, Intel Xeon).", "r²SCAN bands and permittivity of a strained layer in the DFT code, 2 runs (20 atoms): 54 to 88 s each on 16 vCPUs (AMD EPYC).", "r²SCAN, HSE06, dielectric-dependent hybrid and spin–orbit levels of a strained layer in the DFT code, 2 runs (20 atoms): 359 to 622 s each on 16 vCPUs (Intel Xeon).", "r²SCAN relaxation of the superlattice (120 atoms): 140 s on 16 vCPUs (AMD EPYC).", "r²SCAN levels of a strained layer in the DFT code, without and with spin–orbit coupling (20 atoms): 37 s on 32 vCPUs (AMD EPYC).", "dielectric-dependent hybrid levels of a strained layer in the DFT code, without and with spin–orbit coupling (20 atoms): 49 s on 32 vCPUs (Intel Xeon)."]}